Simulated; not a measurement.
{"series": "interstitial H beside site 57 in a stack of orthorhombic Hf₀.₅Zr₀.₅O₂(100) on amorphous SiO₂, and in stacks of the same bonding, by the share of Zr among Hf and Zr", "what_changes": "the share of Zr among Hf and Zr", "about": "These values are gathered from the members' own records, and the series may have further members that aren't given here. A pair of members is compared in the methods that have both. The methods disagree on it if two put it in opposite orders, each by more than any stated margin, and it's otherwise too close to tell if one is within that margin. Signs are counted likewise. A percentage is null where the mean size is within the margin. Agreement between methods doesn't show that they're right.", "quantities": [{"quantity": "the formation energy of charge +1, in eV, with atoms exchanged with their elements and the Fermi level at the valence edge that each member names", "methods_and_checks": ["Plane-wave PAW DFT, with waves that fade out about a cutoff of 510 eV and end at 561, the one k-point (¼, ¼, ¼) and 0.01 eV of Gaussian smearing. The meta-GGA r²SCAN and the screened hybrid HSE06 each relaxed all the atoms, at a fixed lattice. Each cell is a periodic stack of 200 to 350 atoms or so, and a charge's images are corrected for in a model of layered dielectrics. Each charge has the lowest form that a search found near that site with the charge kept at the defect. Where a level lies outside the stack's gap, one of its charges is only metastable, and may lie several eV over a form that gives its carrier to the bands. A layer's band edges are calculated apart, in the same functional on a k-mesh, and lined up by the potential at its inner atoms. They are the bulk material's, and lack a thin layer's confinement, though a monolayer's are those of the lone sheet. A crystal's have r²SCAN's shift from spin–orbit coupling, which nothing else has, and a glass's lie in the tails of its bands. Against 10 measured levels of dangling bonds at Si and SiC under SiO₂, HSE06 was 0.58 eV off on average (28% of the gap). That failed our check, as it did no better between like cases than predicting no change. On Si its +1/0 levels were on average 0.31 eV too low (28%), and its 0/−1 levels 0.13 eV too high (12%). On SiC those of a C adatom over a second-layer C, which may not be the measured centre, were 2.01 eV too high (62%). Against 46 measured levels of main-group defects in bulk crystals, placed in the middle of such stacks' channels, HSE06 gave a value for 43, and was 0.13 eV off on average (7% of the gap). That missed our marks, but beat predicting no change between like cases. Against 24 measured levels of transition metals placed likewise, HSE06 was 0.18 eV off on average (13% of the gap). That passed our check. Against 9 measured levels in insulators, which are less surely assigned, HSE06 gave a value for 7, and was 0.54 eV off on average (8% of the insulator's calculated gap), mostly too low. That missed our marks, but beat predicting no change between like cases. Against 36 measured valence offsets at insulators, HSE06 was 0.73 eV off on average (36% of their size), mostly too low. That missed our marks, but beat predicting no change between like cases. HSE06's isotropic hyperfine couplings were a median of 22% from 9 measured ones. That missed our marks, but beat predicting no change between like cases."], "members": [{"member": "0%: interstitial H, 4.1 Å into the orthorhombic HfO₂ from interface 1, orthorhombic HfO₂(100) under amorphous SiO₂ (started beside O57), from the valence edge of orthorhombic HfO₂", "note": "In HSE06's charge 0 the H is no atom or hydride, but still a proton on an anion, and each electron beyond charge +1 lies on the stack's own atoms beside it.", "HSE06": -2.8, "HISS": -3.43, "r²SCAN": -1.96}, {"member": "50%: interstitial H, 4.1 Å into the orthorhombic Hf₀.₅Zr₀.₅O₂ from interface 1, orthorhombic Hf₀.₅Zr₀.₅O₂(100) under amorphous SiO₂ (started beside O57), from the valence edge of orthorhombic Hf₀.₅Zr₀.₅O₂", "note": "In charge −1 the atoms ended in different forms in HSE06 and r²SCAN, so part of their difference is one of structure. In HSE06's charge 0 the H is no atom or hydride, but still a proton on an anion, and each electron beyond charge +1 lies on the stack's own atoms beside it.", "HSE06": -2.78, "HISS": -3.39, "r²SCAN": -1.94}], "agreement": {"margin": 0.05, "all methods": {"on_each_member's_sign": {"agree": 2, "disagree": 0}, "on_each_pair's_order": {"agree": 0, "disagree": 0, "too_close_to_tell": 1}}, "HISS against HSE06": {"on_each_member's_sign": {"agree": 2, "disagree": 0}, "on_each_pair's_order": {"agree": 0, "disagree": 0, "too_close_to_tell": 1}, "mean_difference": -0.62, "mean_absolute_difference_as_percent_of_the_mean_size": 22.2, "mean_absolute_difference_in_changes_between_members_as_percent_of_their_mean_size": null}, "r²SCAN against HSE06": {"on_each_member's_sign": {"agree": 2, "disagree": 0}, "on_each_pair's_order": {"agree": 0, "disagree": 0, "too_close_to_tell": 1}, "mean_difference": 0.84, "mean_absolute_difference_as_percent_of_the_mean_size": 30.1, "mean_absolute_difference_in_changes_between_members_as_percent_of_their_mean_size": null}}}, {"quantity": "the formation energy of charge −1, in eV, with atoms exchanged with their elements and the Fermi level at the valence edge that each member names", "methods_and_checks": ["Plane-wave PAW DFT, with waves that fade out about a cutoff of 510 eV and end at 561, the one k-point (¼, ¼, ¼) and 0.01 eV of Gaussian smearing. The meta-GGA r²SCAN and the screened hybrid HSE06 each relaxed all the atoms, at a fixed lattice. Each cell is a periodic stack of 200 to 350 atoms or so, and a charge's images are corrected for in a model of layered dielectrics. Each charge has the lowest form that a search found near that site with the charge kept at the defect. Where a level lies outside the stack's gap, one of its charges is only metastable, and may lie several eV over a form that gives its carrier to the bands. A layer's band edges are calculated apart, in the same functional on a k-mesh, and lined up by the potential at its inner atoms. They are the bulk material's, and lack a thin layer's confinement, though a monolayer's are those of the lone sheet. A crystal's have r²SCAN's shift from spin–orbit coupling, which nothing else has, and a glass's lie in the tails of its bands. Against 10 measured levels of dangling bonds at Si and SiC under SiO₂, HSE06 was 0.58 eV off on average (28% of the gap). That failed our check, as it did no better between like cases than predicting no change. On Si its +1/0 levels were on average 0.31 eV too low (28%), and its 0/−1 levels 0.13 eV too high (12%). On SiC those of a C adatom over a second-layer C, which may not be the measured centre, were 2.01 eV too high (62%). Against 46 measured levels of main-group defects in bulk crystals, placed in the middle of such stacks' channels, HSE06 gave a value for 43, and was 0.13 eV off on average (7% of the gap). That missed our marks, but beat predicting no change between like cases. Against 24 measured levels of transition metals placed likewise, HSE06 was 0.18 eV off on average (13% of the gap). That passed our check. Against 9 measured levels in insulators, which are less surely assigned, HSE06 gave a value for 7, and was 0.54 eV off on average (8% of the insulator's calculated gap), mostly too low. That missed our marks, but beat predicting no change between like cases. Against 36 measured valence offsets at insulators, HSE06 was 0.73 eV off on average (36% of their size), mostly too low. That missed our marks, but beat predicting no change between like cases. HSE06's isotropic hyperfine couplings were a median of 22% from 9 measured ones. That missed our marks, but beat predicting no change between like cases."], "members": [{"member": "0%: interstitial H, 6.1 Å into the orthorhombic HfO₂ from interface 1, orthorhombic HfO₂(100) under amorphous SiO₂ (started beside O57), from the valence edge of orthorhombic HfO₂", "note": "In HSE06's charge 0 the H is no atom or hydride, but still a proton on an anion, and each electron beyond charge +1 lies on the stack's own atoms beside it.", "HSE06": 5.18, "HISS": 5.89, "r²SCAN": 4.37}, {"member": "50%: interstitial H, 6.1 Å into the orthorhombic Hf₀.₅Zr₀.₅O₂ from interface 1, orthorhombic Hf₀.₅Zr₀.₅O₂(100) under amorphous SiO₂ (started beside O57), from the valence edge of orthorhombic Hf₀.₅Zr₀.₅O₂", "note": "In charge −1 the atoms ended in different forms in HSE06 and r²SCAN, so part of their difference is one of structure. In HSE06's charge 0 the H is no atom or hydride, but still a proton on an anion, and each electron beyond charge +1 lies on the stack's own atoms beside it.", "HSE06": 5.02, "HISS": 5.73, "r²SCAN": 4.17}], "agreement": {"margin": 0.05, "all methods": {"on_each_member's_sign": {"agree": 2, "disagree": 0}, "on_each_pair's_order": {"agree": 1, "disagree": 0}}, "HISS against HSE06": {"on_each_member's_sign": {"agree": 2, "disagree": 0}, "on_each_pair's_order": {"agree": 1, "disagree": 0}, "mean_difference": 0.71, "mean_absolute_difference_as_percent_of_the_mean_size": 13.9, "mean_absolute_difference_in_changes_between_members_as_percent_of_their_mean_size": 0.0}, "r²SCAN against HSE06": {"on_each_member's_sign": {"agree": 2, "disagree": 0}, "on_each_pair's_order": {"agree": 1, "disagree": 0}, "mean_difference": -0.83, "mean_absolute_difference_as_percent_of_the_mean_size": 16.3, "mean_absolute_difference_in_changes_between_members_as_percent_of_their_mean_size": 25.0}}}, {"quantity": "the formation energy of charge 0, in eV, with atoms exchanged with their elements", "methods_and_checks": ["Plane-wave PAW DFT, with waves that fade out about a cutoff of 510 eV and end at 561, the one k-point (¼, ¼, ¼) and 0.01 eV of Gaussian smearing. The meta-GGA r²SCAN and the screened hybrid HSE06 each relaxed all the atoms, at a fixed lattice. Each cell is a periodic stack of 200 to 350 atoms or so, and a charge's images are corrected for in a model of layered dielectrics. Each charge has the lowest form that a search found near that site with the charge kept at the defect. Where a level lies outside the stack's gap, one of its charges is only metastable, and may lie several eV over a form that gives its carrier to the bands. A layer's band edges are calculated apart, in the same functional on a k-mesh, and lined up by the potential at its inner atoms. They are the bulk material's, and lack a thin layer's confinement, though a monolayer's are those of the lone sheet. A crystal's have r²SCAN's shift from spin–orbit coupling, which nothing else has, and a glass's lie in the tails of its bands. Against 10 measured levels of dangling bonds at Si and SiC under SiO₂, HSE06 was 0.58 eV off on average (28% of the gap). That failed our check, as it did no better between like cases than predicting no change. On Si its +1/0 levels were on average 0.31 eV too low (28%), and its 0/−1 levels 0.13 eV too high (12%). On SiC those of a C adatom over a second-layer C, which may not be the measured centre, were 2.01 eV too high (62%). Against 46 measured levels of main-group defects in bulk crystals, placed in the middle of such stacks' channels, HSE06 gave a value for 43, and was 0.13 eV off on average (7% of the gap). That missed our marks, but beat predicting no change between like cases. Against 24 measured levels of transition metals placed likewise, HSE06 was 0.18 eV off on average (13% of the gap). That passed our check. Against 9 measured levels in insulators, which are less surely assigned, HSE06 gave a value for 7, and was 0.54 eV off on average (8% of the insulator's calculated gap), mostly too low. That missed our marks, but beat predicting no change between like cases. Against 36 measured valence offsets at insulators, HSE06 was 0.73 eV off on average (36% of their size), mostly too low. That missed our marks, but beat predicting no change between like cases. HSE06's isotropic hyperfine couplings were a median of 22% from 9 measured ones. That missed our marks, but beat predicting no change between like cases."], "members": [{"member": "0%: interstitial H, 6.1 Å into the orthorhombic HfO₂ from interface 2, orthorhombic HfO₂(100) over amorphous SiO₂ (started beside O57), from the valence edge of orthorhombic HfO₂", "note": "In HSE06's charge 0 the H is no atom or hydride, but still a proton on an anion, and each electron beyond charge +1 lies on the stack's own atoms beside it.", "HSE06": 2.79, "HISS": 2.97, "r²SCAN": 2.73}, {"member": "50%: interstitial H, 6.2 Å into the orthorhombic Hf₀.₅Zr₀.₅O₂ from interface 2, orthorhombic Hf₀.₅Zr₀.₅O₂(100) over amorphous SiO₂ (started beside O57), from the valence edge of orthorhombic Hf₀.₅Zr₀.₅O₂", "note": "In charge −1 the atoms ended in different forms in HSE06 and r²SCAN, so part of their difference is one of structure. In HSE06's charge 0 the H is no atom or hydride, but still a proton on an anion, and each electron beyond charge +1 lies on the stack's own atoms beside it.", "HSE06": 2.52, "HISS": 2.68, "r²SCAN": 2.46}], "agreement": {"margin": 0.05, "all methods": {"on_each_member's_sign": {"agree": 2, "disagree": 0}, "on_each_pair's_order": {"agree": 1, "disagree": 0}}, "HISS against HSE06": {"on_each_member's_sign": {"agree": 2, "disagree": 0}, "on_each_pair's_order": {"agree": 1, "disagree": 0}, "mean_difference": 0.17, "mean_absolute_difference_as_percent_of_the_mean_size": 6.4, "mean_absolute_difference_in_changes_between_members_as_percent_of_their_mean_size": 7.4}, "r²SCAN against HSE06": {"on_each_member's_sign": {"agree": 2, "disagree": 0}, "on_each_pair's_order": {"agree": 1, "disagree": 0}, "mean_difference": -0.06, "mean_absolute_difference_as_percent_of_the_mean_size": 2.3, "mean_absolute_difference_in_changes_between_members_as_percent_of_their_mean_size": 0.0}}}, {"quantity": "the level +1/0, in eV over the valence edge that each member names", "methods_and_checks": ["Plane-wave PAW DFT, with waves that fade out about a cutoff of 510 eV and end at 561, the one k-point (¼, ¼, ¼) and 0.01 eV of Gaussian smearing. The meta-GGA r²SCAN and the screened hybrid HSE06 each relaxed all the atoms, at a fixed lattice. Each cell is a periodic stack of 200 to 350 atoms or so, and a charge's images are corrected for in a model of layered dielectrics. Each charge has the lowest form that a search found near that site with the charge kept at the defect. Where a level lies outside the stack's gap, one of its charges is only metastable, and may lie several eV over a form that gives its carrier to the bands. A layer's band edges are calculated apart, in the same functional on a k-mesh, and lined up by the potential at its inner atoms. They are the bulk material's, and lack a thin layer's confinement, though a monolayer's are those of the lone sheet. A crystal's have r²SCAN's shift from spin–orbit coupling, which nothing else has, and a glass's lie in the tails of its bands. Against 10 measured levels of dangling bonds at Si and SiC under SiO₂, HSE06 was 0.58 eV off on average (28% of the gap). That failed our check, as it did no better between like cases than predicting no change. On Si its +1/0 levels were on average 0.31 eV too low (28%), and its 0/−1 levels 0.13 eV too high (12%). On SiC those of a C adatom over a second-layer C, which may not be the measured centre, were 2.01 eV too high (62%). Against 46 measured levels of main-group defects in bulk crystals, placed in the middle of such stacks' channels, HSE06 gave a value for 43, and was 0.13 eV off on average (7% of the gap). That missed our marks, but beat predicting no change between like cases. Against 24 measured levels of transition metals placed likewise, HSE06 was 0.18 eV off on average (13% of the gap). That passed our check. Against 9 measured levels in insulators, which are less surely assigned, HSE06 gave a value for 7, and was 0.54 eV off on average (8% of the insulator's calculated gap), mostly too low. That missed our marks, but beat predicting no change between like cases. Against 36 measured valence offsets at insulators, HSE06 was 0.73 eV off on average (36% of their size), mostly too low. That missed our marks, but beat predicting no change between like cases. HSE06's isotropic hyperfine couplings were a median of 22% from 9 measured ones. That missed our marks, but beat predicting no change between like cases."], "members": [{"member": "0%: interstitial H, in charge +1, 4.1 Å into the orthorhombic HfO₂ from interface 1, orthorhombic HfO₂(100) under amorphous SiO₂; in charge 0, 6.1 Å into the orthorhombic HfO₂ from interface 2, orthorhombic HfO₂(100) over amorphous SiO₂ (started beside O57), from the valence edge of orthorhombic HfO₂", "note": "In HSE06 these two charges are never the lowest together. In HSE06's charge 0 the H is no atom or hydride, but still a proton on an anion, and each electron beyond charge +1 lies on the stack's own atoms beside it.", "HSE06": 5.59, "HISS": 6.4, "TASK": 5.22, "r²SCAN": 4.69}, {"member": "50%: interstitial H, in charge +1, 4.1 Å into the orthorhombic Hf₀.₅Zr₀.₅O₂ from interface 1, orthorhombic Hf₀.₅Zr₀.₅O₂(100) under amorphous SiO₂; in charge 0, 6.2 Å into the orthorhombic Hf₀.₅Zr₀.₅O₂ from interface 2, orthorhombic Hf₀.₅Zr₀.₅O₂(100) over amorphous SiO₂ (started beside O57), from the valence edge of orthorhombic Hf₀.₅Zr₀.₅O₂", "note": "In HSE06 these two charges are never the lowest together. In charge −1 the atoms ended in different forms in HSE06 and r²SCAN, so part of their difference is one of structure. In HSE06's charge 0 the H is no atom or hydride, but still a proton on an anion, and each electron beyond charge +1 lies on the stack's own atoms beside it.", "HSE06": 5.3, "HISS": 6.07, "TASK": 4.84, "r²SCAN": 4.4}], "agreement": {"margin": 0.05, "HISS against HSE06": {"on_each_member's_sign": {"agree": 2, "disagree": 0}, "on_each_pair's_order": {"agree": 1, "disagree": 0}, "mean_difference": 0.79, "mean_absolute_difference_as_percent_of_the_mean_size": 14.5, "mean_absolute_difference_in_changes_between_members_as_percent_of_their_mean_size": 13.8}, "TASK against HSE06": {"on_each_member's_sign": {"agree": 2, "disagree": 0}, "on_each_pair's_order": {"agree": 1, "disagree": 0}, "mean_difference": -0.415, "mean_absolute_difference_as_percent_of_the_mean_size": 7.6, "mean_absolute_difference_in_changes_between_members_as_percent_of_their_mean_size": 31.0}, "r²SCAN against HSE06": {"on_each_member's_sign": {"agree": 2, "disagree": 0}, "on_each_pair's_order": {"agree": 1, "disagree": 0}, "mean_difference": -0.9, "mean_absolute_difference_as_percent_of_the_mean_size": 16.5, "mean_absolute_difference_in_changes_between_members_as_percent_of_their_mean_size": 0.0}}}, {"quantity": "the level +1/−1, in eV over the valence edge that each member names", "methods_and_checks": ["Plane-wave PAW DFT, with waves that fade out about a cutoff of 510 eV and end at 561, the one k-point (¼, ¼, ¼) and 0.01 eV of Gaussian smearing. The meta-GGA r²SCAN and the screened hybrid HSE06 each relaxed all the atoms, at a fixed lattice. Each cell is a periodic stack of 200 to 350 atoms or so, and a charge's images are corrected for in a model of layered dielectrics. Each charge has the lowest form that a search found near that site with the charge kept at the defect. Where a level lies outside the stack's gap, one of its charges is only metastable, and may lie several eV over a form that gives its carrier to the bands. A layer's band edges are calculated apart, in the same functional on a k-mesh, and lined up by the potential at its inner atoms. They are the bulk material's, and lack a thin layer's confinement, though a monolayer's are those of the lone sheet. A crystal's have r²SCAN's shift from spin–orbit coupling, which nothing else has, and a glass's lie in the tails of its bands. Against 10 measured levels of dangling bonds at Si and SiC under SiO₂, HSE06 was 0.58 eV off on average (28% of the gap). That failed our check, as it did no better between like cases than predicting no change. On Si its +1/0 levels were on average 0.31 eV too low (28%), and its 0/−1 levels 0.13 eV too high (12%). On SiC those of a C adatom over a second-layer C, which may not be the measured centre, were 2.01 eV too high (62%). Against 46 measured levels of main-group defects in bulk crystals, placed in the middle of such stacks' channels, HSE06 gave a value for 43, and was 0.13 eV off on average (7% of the gap). That missed our marks, but beat predicting no change between like cases. Against 24 measured levels of transition metals placed likewise, HSE06 was 0.18 eV off on average (13% of the gap). That passed our check. Against 9 measured levels in insulators, which are less surely assigned, HSE06 gave a value for 7, and was 0.54 eV off on average (8% of the insulator's calculated gap), mostly too low. That missed our marks, but beat predicting no change between like cases. Against 36 measured valence offsets at insulators, HSE06 was 0.73 eV off on average (36% of their size), mostly too low. That missed our marks, but beat predicting no change between like cases. HSE06's isotropic hyperfine couplings were a median of 22% from 9 measured ones. That missed our marks, but beat predicting no change between like cases."], "members": [{"member": "0%: interstitial H, in charge +1, 4.1 Å into the orthorhombic HfO₂ from interface 1, orthorhombic HfO₂(100) under amorphous SiO₂; in charge −1, 6.1 Å into the orthorhombic HfO₂ from interface 1, orthorhombic HfO₂(100) under amorphous SiO₂ (started beside O57), from the valence edge of orthorhombic HfO₂", "note": "In HSE06's charge 0 the H is no atom or hydride, but still a proton on an anion, and each electron beyond charge +1 lies on the stack's own atoms beside it.", "HSE06": 3.99, "HISS": 4.66, "TASK": 3.5, "r²SCAN": 3.16}, {"member": "50%: interstitial H, in charge +1, 4.1 Å into the orthorhombic Hf₀.₅Zr₀.₅O₂ from interface 1, orthorhombic Hf₀.₅Zr₀.₅O₂(100) under amorphous SiO₂; in charge −1, 6.1 Å into the orthorhombic Hf₀.₅Zr₀.₅O₂ from interface 1, orthorhombic Hf₀.₅Zr₀.₅O₂(100) under amorphous SiO₂ (started beside O57), from the valence edge of orthorhombic Hf₀.₅Zr₀.₅O₂", "note": "In charge −1 the atoms ended in different forms in HSE06 and r²SCAN, so part of their difference is one of structure. In HSE06's charge 0 the H is no atom or hydride, but still a proton on an anion, and each electron beyond charge +1 lies on the stack's own atoms beside it.", "HSE06": 3.9, "HISS": 4.56, "TASK": 3.39, "r²SCAN": 3.05}], "agreement": {"margin": 0.05, "HISS against HSE06": {"on_each_member's_sign": {"agree": 2, "disagree": 0}, "on_each_pair's_order": {"agree": 1, "disagree": 0}, "mean_difference": 0.665, "mean_absolute_difference_as_percent_of_the_mean_size": 16.9, "mean_absolute_difference_in_changes_between_members_as_percent_of_their_mean_size": 11.1}, "TASK against HSE06": {"on_each_member's_sign": {"agree": 2, "disagree": 0}, "on_each_pair's_order": {"agree": 1, "disagree": 0}, "mean_difference": -0.5, "mean_absolute_difference_as_percent_of_the_mean_size": 12.7, "mean_absolute_difference_in_changes_between_members_as_percent_of_their_mean_size": 22.2}, "r²SCAN against HSE06": {"on_each_member's_sign": {"agree": 2, "disagree": 0}, "on_each_pair's_order": {"agree": 1, "disagree": 0}, "mean_difference": -0.84, "mean_absolute_difference_as_percent_of_the_mean_size": 21.3, "mean_absolute_difference_in_changes_between_members_as_percent_of_their_mean_size": 22.2}}}, {"quantity": "the level 0/−1, in eV over the valence edge that each member names", "methods_and_checks": ["Plane-wave PAW DFT, with waves that fade out about a cutoff of 510 eV and end at 561, the one k-point (¼, ¼, ¼) and 0.01 eV of Gaussian smearing. The meta-GGA r²SCAN and the screened hybrid HSE06 each relaxed all the atoms, at a fixed lattice. Each cell is a periodic stack of 200 to 350 atoms or so, and a charge's images are corrected for in a model of layered dielectrics. Each charge has the lowest form that a search found near that site with the charge kept at the defect. Where a level lies outside the stack's gap, one of its charges is only metastable, and may lie several eV over a form that gives its carrier to the bands. A layer's band edges are calculated apart, in the same functional on a k-mesh, and lined up by the potential at its inner atoms. They are the bulk material's, and lack a thin layer's confinement, though a monolayer's are those of the lone sheet. A crystal's have r²SCAN's shift from spin–orbit coupling, which nothing else has, and a glass's lie in the tails of its bands. Against 10 measured levels of dangling bonds at Si and SiC under SiO₂, HSE06 was 0.58 eV off on average (28% of the gap). That failed our check, as it did no better between like cases than predicting no change. On Si its +1/0 levels were on average 0.31 eV too low (28%), and its 0/−1 levels 0.13 eV too high (12%). On SiC those of a C adatom over a second-layer C, which may not be the measured centre, were 2.01 eV too high (62%). Against 46 measured levels of main-group defects in bulk crystals, placed in the middle of such stacks' channels, HSE06 gave a value for 43, and was 0.13 eV off on average (7% of the gap). That missed our marks, but beat predicting no change between like cases. Against 24 measured levels of transition metals placed likewise, HSE06 was 0.18 eV off on average (13% of the gap). That passed our check. Against 9 measured levels in insulators, which are less surely assigned, HSE06 gave a value for 7, and was 0.54 eV off on average (8% of the insulator's calculated gap), mostly too low. That missed our marks, but beat predicting no change between like cases. Against 36 measured valence offsets at insulators, HSE06 was 0.73 eV off on average (36% of their size), mostly too low. That missed our marks, but beat predicting no change between like cases. HSE06's isotropic hyperfine couplings were a median of 22% from 9 measured ones. That missed our marks, but beat predicting no change between like cases."], "members": [{"member": "0%: interstitial H, in charge 0, 6.1 Å into the orthorhombic HfO₂ from interface 2, orthorhombic HfO₂(100) over amorphous SiO₂; in charge −1, 6.1 Å into the orthorhombic HfO₂ from interface 1, orthorhombic HfO₂(100) under amorphous SiO₂ (started beside O57), from the valence edge of orthorhombic HfO₂", "note": "In HSE06 these two charges are never the lowest together. In HSE06's charge 0 the H is no atom or hydride, but still a proton on an anion, and each electron beyond charge +1 lies on the stack's own atoms beside it.", "HSE06": 2.4, "HISS": 2.92, "TASK": 1.78, "r²SCAN": 1.64}, {"member": "50%: interstitial H, in charge 0, 6.2 Å into the orthorhombic Hf₀.₅Zr₀.₅O₂ from interface 2, orthorhombic Hf₀.₅Zr₀.₅O₂(100) over amorphous SiO₂; in charge −1, 6.1 Å into the orthorhombic Hf₀.₅Zr₀.₅O₂ from interface 1, orthorhombic Hf₀.₅Zr₀.₅O₂(100) under amorphous SiO₂ (started beside O57), from the valence edge of orthorhombic Hf₀.₅Zr₀.₅O₂", "note": "In HSE06 these two charges are never the lowest together. In charge −1 the atoms ended in different forms in HSE06 and r²SCAN, so part of their difference is one of structure. In HSE06's charge 0 the H is no atom or hydride, but still a proton on an anion, and each electron beyond charge +1 lies on the stack's own atoms beside it.", "HSE06": 2.5, "HISS": 3.05, "TASK": 1.93, "r²SCAN": 1.71}], "agreement": {"margin": 0.05, "HISS against HSE06": {"on_each_member's_sign": {"agree": 2, "disagree": 0}, "on_each_pair's_order": {"agree": 1, "disagree": 0}, "mean_difference": 0.535, "mean_absolute_difference_as_percent_of_the_mean_size": 21.8, "mean_absolute_difference_in_changes_between_members_as_percent_of_their_mean_size": 30.0}, "TASK against HSE06": {"on_each_member's_sign": {"agree": 2, "disagree": 0}, "on_each_pair's_order": {"agree": 1, "disagree": 0}, "mean_difference": -0.595, "mean_absolute_difference_as_percent_of_the_mean_size": 24.3, "mean_absolute_difference_in_changes_between_members_as_percent_of_their_mean_size": 50.0}, "r²SCAN against HSE06": {"on_each_member's_sign": {"agree": 2, "disagree": 0}, "on_each_pair's_order": {"agree": 1, "disagree": 0}, "mean_difference": -0.775, "mean_absolute_difference_as_percent_of_the_mean_size": 31.6, "mean_absolute_difference_in_changes_between_members_as_percent_of_their_mean_size": 30.0}}}]}